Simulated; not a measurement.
{"property": "adsorption energy", "adsorbate": "Cl2", "adsorbate_name": "chlorine", "adsorbate_formula": "Cl2", "surface": "amorphous SiO₂ with 4.1 OH per nm²", "series": ["Adsorption of chlorinating gases on amorphous SiO₂ with 4.1 OH per nm², changing the gas", "Adsorption of Cl2 on hydroxylated amorphous oxides, changing the oxide", "Adsorption of Cl2 on hydroxylated SiO₂, changing its form and face", "Adsorption of Cl2 on the metals, nitrides and oxides that meet in selective deposition, changing the surface", "Adsorption of Cl2 on amorphous SiO₂, changing how the surface is ended"], "definition": "The energy of the slab with one adsorbate, less those of the relaxed clean slab and the free adsorbate, so that a negative one means binding. It has no zero-point, thermal or spin–orbit term.", "method": "Plane-wave PAW DFT, with a dipole correction and Gaussian smearing of 0.01 eV, extrapolated to none. r²SCAN+rVV10 relaxed the slabs at a cutoff of 570 eV with the Γ point. rev-vdW-DF2, RPBE-D3, HSE06-D3 and ωB97M-V are self-consistent single points on those structures, at 510 eV (570 for ωB97M-V). D3 is the dftd3 library's, with zero damping for RPBE and Becke–Johnson damping for HSE06. The free adsorbate is in a box, at Γ. The DFT code's cutoffs are the middle of a smooth edge, and its single points have its search for lower electronic states. The slab's runs have no spin, and that with the adsorbate was tested for a magnetic state.", "slab": "The slab was cut from a glass that the learned potential PET-MAD-S 1.6 quenched from the melt, and that r²SCAN+rVV10 relaxed to zero stress. Its lower part is held, and the cut bonds there are capped with H or OH. That potential chose which silanols to condense, and annealed the top, and r²SCAN+rVV10 then chose among several forms. Its cell has 60 O, 29 Si and 12 H, and one adsorbate on one side, which is 0.69 per nm².", "search": "The learned potential PET-MAD with D3 proposed poses from 80 starts and 24 further moves. DFT took a few steps in 10 trials, and went on to relax 4. The search was for the whole molecule, and didn't look for its reactions, whose products may lie much lower. Starts were put in contact, so a barrier may lie between the gas and a structure here.", "known_errors": "Against 14 measured energies of small molecules on hydroxylated silica, r²SCAN+rVV10 failed our check. It missed them by 0.51 eV on average (95% of their mean), mostly binding too strongly, and changes between like cases by 0.30 eV (326%). The other methods' errors in the energies were 83% in rev-vdW-DF2, 78% in RPBE-D3, 101% in HSE06-D3 and 93% in ωB97M-V. All but one of those cases set a powder against the best site of a small patch of glass, which has deep hollows and strained Si. They leave out additions across a Si–O bond, by a rule made after the first results. On quartz, the one crystal, r²SCAN+rVV10's error was 5%. None of those adsorbates had Cl. In 76 adsorptions of molecules on silicon and, less often, its oxide and nitride, mostly weak ones, the mean differences from our values corrected to CCSD(T) were 8% (0.05 eV) for r²SCAN+rVV10, 10% for rev-vdW-DF2, 12% for ωB97M-V, 15% for RPBE-D3 and 17% for HSE06-D3. In 70 random cases, two searches that were at least as thorough as this one differed by over 0.05 eV in five (by up to 1.2 eV, or about 50%), and in a sixth only one of them found a minimum with the molecule whole. So a lower structure is missed in a few per cent or more. In 25 cases, 1.3 to 2 times the area moved the energy by 0.02 eV on average (1%), and 0.19 at most. In 27 cases on nine crystalline faces, a slab half as thick again moved it by 0.01 eV on average (1%) and 0.08 at most, but on rutile TiO₂(110) the thickness moved it by up to 0.3 eV (12%). ", "notes": ["This is one patch of 1.5 nm² of one glass, whose sites differ from each other and from other patches'. It has strained small rings, and hollows about 5 Å deep.", "The energies here count from a higher, metastable form."], "adsorption_energy_eV": {"r²SCAN+rVV10": -0.46, "rev-vdW-DF2": -0.42, "RPBE-D3": -0.41, "HSE06-D3": -0.47, "ωB97M-V": -0.42}, "agreement": "The 5 functionals agree on the sign. They span 0.06 eV, or 13% of r²SCAN+rVV10's value.", "in_r²SCAN+rVV10": {"geometry": {"about": "A bond here is a distance within 0.4 Å of the sum of two covalent radii, or 0.3 Å with H.", "binding": "No atom of it is within bonding distance of the surface. It accepts 1 hydrogen bond.", "hydrogen_bonds_ang": [{"surface O–H···Cl": 2.35}], "height_of_its_lowest_Cl_over_the_outermost_O_ang": -0.5, "its_most_changed_bonds_free_and_adsorbed_ang": {"Cl–Cl": [[1.99, 2.007]]}, "largest_move_in_the_slab_but_for_H_ang": {"O": 0.03}, "shortest_distance_to_its_periodic_images_ang": 10.64}, "parts_of_the_energy_eV": {"straining_the_slab": 0.01, "straining_the_adsorbate": 0.0, "joining_the_two_in_those_shapes": -0.47}, "rVV10's_term_within_the_whole_eV": -0.19, "bader_charges_e": {"net_on_the_adsorbate's_atoms": 0.0, "at_its_closest_bonds_before_and_after": {"surface H (which had bonds to 1 O)": [0.62, 0.63], "adsorbate Cl": [0.0, 0.01]}}, "dipole_of_the_free_adsorbate_debye": 0.0, "shift_of_the_vacuum_level_on_adsorption_eV": 0.04, "vibrations": {"about": "Harmonic and unscaled. The slab is fixed. Modes against the surface are rough, and those under 100 cm⁻¹ aren't listed.", "free_per_cm": [554], "adsorbed_per_cm": [525, 102], "change_of_zero_point_energy_on_adsorption_eV": 0.02}, "other_relaxed_structures": [{"binding": "No atom of it is within bonding distance of the surface, and it has no ordinary hydrogen bond.", "energy_from_the_same_zero_eV": -0.41}], "structure": {"about": "In Å, from the slab's nearest atom, with z along the outward normal.", "cell_ang": [[12.048, 0.0, 0.0], [-0.184, 12.041, 0.0], [0.0, 0.0, 28.0]], "adsorbate": ["Cl 1.50 -1.80 -0.15", "Cl 2.99 -0.46 -0.09"], "nearest_atoms_of_the_slab": ["H 0.00 0.00 0.00", "O -0.50 -3.63 -0.10", "H -0.56 -4.19 0.68", "O 1.97 -0.03 -3.21", "O -0.67 0.69 0.01", "O -1.06 -2.77 -2.43", "O 2.22 -2.69 -3.62", "O 2.24 2.57 -2.12", "Si -1.48 -3.90 -1.37", "Si 1.46 1.51 -3.09"]}}, "orbital_levels_from_the_vacuum_eV": {"about": "A thin slab's edges differ from a thick crystal's, and may be those of either face. An empty level within 1.2 eV of the vacuum is left out.", "r²SCAN+rVV10": {"clean_slab_over_the_whole_zone": {"highest_filled": -8.15, "lowest_empty": -1.94}, "free_adsorbate": {"highest_filled": -7.58, "lowest_empty": -4.12}, "with_the_adsorbate_on_the_mesh": {"highest_filled": -7.9, "lowest_empty": -4.33, "shares_of_those_on_the_adsorbate": [0.96, 0.94]}}, "HSE06": {"clean_slab_over_the_whole_zone": {"highest_filled": -9.09, "lowest_empty": -1.75}, "free_adsorbate": {"highest_filled": -8.32, "lowest_empty": -3.57}, "with_the_adsorbate_on_the_mesh": {"highest_filled": -8.62, "lowest_empty": -3.74, "shares_of_those_on_the_adsorbate": [0.96, 0.93]}}}, "runs_below": "They are those on the slab with its adsorbate, and any that ran out of memory. The references' had like inputs, and are left out with their warnings. The first steps were stopped after six on purpose, which the DFT code can call a failure.", "run_times": ["search for poses with the learned potential PET-MAD-S 1.6.0 and D3 (103 atoms): 1,074 s on 16 vCPUs (AMD EPYC).", "r²SCAN+rVV10 first steps from several poses in the DFT code, 3 runs (103 atoms): 178 to 301 s each on 8 vCPUs (AMD EPYC).", "r²SCAN+rVV10 relaxation, 4 runs (103 atoms): 174 to 417 s each on 8 vCPUs (AMD EPYC, Intel Xeon).", "r²SCAN+rVV10 forces at displaced structures, for vibrations, in the DFT code (103 atoms): 353 s on 8 vCPUs (AMD EPYC).", "r²SCAN+rVV10 single point, 2 runs (103 atoms): 130 to 191 s each on 8 vCPUs (AMD EPYC).", "rev-vdW-DF2 and RPBE single points (103 atoms): 46 s on 8 vCPUs (AMD EPYC).", "HSE06 single point (103 atoms): 15 s on one H200.", "ωB97M-V single point (103 atoms): 18 s on one H200."]}